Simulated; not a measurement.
{"material": "amorphous SiO₂/largely crystalline HfO₂ with an oxide layer of 75% Dy and 25% Nb", "family": "dipole layers between amorphous silica and largely crystalline hafnia", "design": {"dopant": "Dy", "codopant": "Nb", "share": 25}, "added_cations_1e14_per_cm2": {"Dy": 5.44, "Nb": 1.81}, "method": "Learned potentials made this structure. NEP89 quenched the two films, and PET-MAD relaxed them, and then, with every mass set to 25 u, melted the middle of the stack at 5000 K, held it at 3200 K for 4.5 ps, cooled it to 1400 K in 9 ps and then to 100 K, and relaxed it. r²SCAN in our DFT code at 500 eV (PAW, Γ point, dipole correction) then relaxed it for up to 12 steps, towards 0.12 eV/Å. Atoms tagged 0 stayed where the potentials put them, and those tagged 2 moved as one body. The undoped stacks' and crystalline oxides' values were calculated beforehand in our DFT code, with the same PAW files. A threshold shift is the vacuum step of a blank, which is the same stack with a layer of HfO₂, less this stack's. The learned potential is poor for open 4f shells, so it melted Y in place of Dy, and only the DFT relaxation tells the two apart. There Dy is trivalent, with its 4f electrons held in the core, so their levels are left out of the gap.", "check_against_measurements": "This method missed its check: for six elements, differences between mean shifts were 0.32 V off, where 0.25 was allowed and predicting no change gives 0.44. That supports a large change's direction, and not its size. The other quantities are unchecked. Measured with Dy alone, in other stacks: about −0.25 V from a 1 nm cap, of which an unknown share reached the interface (Van Elshocht et al., Journal of Vacuum Science and Technology B 27, 209, 2009). No measured shift was compared for Nb.", "limits": "There is no silicon channel, gate metal or fixed charge, and the layer was put at the interface by hand. The potentials have no explicit long-range electrostatics. PET-MAD's energies favour large dipoles more than r²SCAN's do, so it probably exaggerates differences between layers. The slab's free faces can set its gap. The melt's height is fixed by an assumed volume for each oxide, which the added thickness mostly repeats.", "note": "This is one small glass. Its step scatters from glass to glass by 0.6 to 1.2 V, depending on the layer, so only the mean of many is a prediction. A state's shares are as our DFT code divides it among the atoms, and another division would give other shares.", "caution": "Some of these results are doubtful; see the notes after them.", "zero_of_the_shifts": "The blank only adds HfO₂ to HfO₂, which should shift nothing, yet its vacuum step lies 0.26 ± 0.05 V from that of the stack with no layer, for an unknown cause. So the zero of these shifts is unsure by about that much, and those from the blank were mostly more negative than the measured ones.", "threshold_shift_of_all_cells_V": {"mean": -0.32, "standard_error": 0.066, "cells": 128, "mean_from_the_stack_with_no_layer": -0.056}, "r2SCAN": {"vacuum_step_hafnia_less_silica_eV": -1.361, "slab_gap_eV": 3.747, "highest_filled_state_shares": {"Si": 0.0, "O": 0.95, "Hf": 0.03, "Nb": 0.01, "Dy": 0.01}, "lowest_empty_state_shares": {"Si": 0.0, "O": 0.4, "Hf": 0.56, "Nb": 0.03, "Dy": 0.0}, "threshold_shift_V": -0.552, "largest_force_left_eV_per_angstrom": 0.09, "dopants": {"Dy": {"effective_coordination_number": 5.35, "oxygen_bond_angstrom": 2.282, "share_of_its_oxygens_on_Si": 0.5, "share_of_its_oxygens_on_Hf": 0.5}, "Nb": {"effective_coordination_number": 4.59, "oxygen_bond_angstrom": 1.928, "share_of_its_oxygens_on_Si": 0.18, "share_of_its_oxygens_on_Hf": 0.55}}, "Si_O_Si_bridges": 41, "oxygens_on_one_Si": 14, "O_O_bonds": 0}, "structure_from_the_learned_potentials": {"cell_angstrom": [10.5, 10.5, 29.0], "elements": "Si Si O O O O Si Si O Si Si Si O O Si O O O O O Si Si Si O Si Si O O Si Si O Si O O O O O Si Si O O O O O O O O O O O Si O Si O O O Si O O O Si O O O O O O O O Si Si O O O O O O O O Hf Hf O Hf Hf O O Hf O O Hf Hf O O O Hf O O O O O O O Hf O O Hf Hf Hf Hf O O Hf Hf O O O Hf Hf O O O O O O Hf O O Hf Hf O O O O Hf O O Hf O O O Hf O Hf O O Nb Dy O O O O O O Dy O O Dy O O O O O Nb Dy Dy Dy", "tags": "0101000101110111110101010110000011101111000110111011010110100001100110101222221122222221122112121212111111122221122122211121221212122111112211111111111111111111111111", "positions_angstrom": [[0.085, 1.847, 6.153], [1.104, 8.202, 9.203], [5.733, 1.923, 8.816], [1.42, 2.873, 11.029], [9.48, 2.924, 5.522], [9.494, 8.159, 6.093], [8.336, 3.964, 6.149], [1.581, 8.898, 12.149], [6.788, 7.422, 5.864], [2.946, 3.251, 11.29], [6.84, 2.027, 9.988], [2.664, 1.069, 13.402], [6.843, 3.628, 5.574], [1.811, 7.28, 12.752], [5.196, 7.407, 10.779], [2.971, 4.75, 11.988], [5.996, 8.453, 11.723], [7.173, 1.89, 13.681], [8.656, 5.58, 6.045], [7.956, 7.518, 13.042], [0.212, 9.227, 6.444], [10.4, 3.373, 11.373], [4.4, 2.756, 8.421], [7.473, 4.738, 12.588], [8.275, 7.118, 6.525], [8.809, 7.162, 9.589], [1.638, 8.957, 10.523], [4.267, 8.167, 5.082], [3.259, 9.254, 5.832], [3.869, 7.798, 8.2], [1.657, 8.867, 5.721], [5.261, 3.991, 5.835], [5.58, 10.377, 13.838], [8.403, 5.83, 10.385], [0.057, 9.119, 12.579], [4.216, 2.88, 5.21], [3.721, 7.206, 11.334], [6.543, 0.681, 12.822], [7.615, 8.599, 11.912], [3.73, 3.237, 9.849], [1.594, 2.156, 5.604], [10.28, 0.24, 5.957], [2.362, 7.375, 8.628], [4.974, 8.061, 9.338], [2.573, 10.038, 12.758], [8.092, 7.309, 8.145], [8.292, 1.634, 9.336], [3.461, 2.113, 12.381], [6.884, 3.601, 10.352], [3.715, 9.208, 7.403], [7.17, 5.003, 11.042], [8.344, 8.437, 10.488], [5.203, 6.975, 5.761], [5.893, 5.964, 10.768], [8.313, 3.641, 7.73], [7.821, 10.106, 12.51], [3.778, 8.169, 17.179], [0.012, 2.103, 7.755], [10.424, 7.146, 9.551], [4.516, 6.73, 7.201], [3.172, 1.799, 5.881], [5.078, 5.465, 5.136], [3.427, 1.845, 7.492], [0.018, 4.609, 12.469], [9.88, 3.658, 9.837], [3.462, 0.288, 5.325], [4.916, 3.97, 7.448], [1.15, 1.61, 13.655], [6.284, 1.175, 11.275], [9.313, 2.744, 8.623], [3.184, 6.274, 12.532], [0.502, 9.185, 8.063], [0.635, 2.37, 16.491], [4.355, 4.328, 22.105], [1.878, 2.572, 23.863], [4.687, 6.077, 23.917], [9.937, 2.57, 23.918], [1.878, 6.075, 23.864], [2.744, 4.51, 15.196], [9.057, 2.26, 16.931], [3.244, 9.574, 22.39], [7.127, 9.576, 23.862], [5.832, 7.823, 23.492], [0.581, 4.319, 23.493], [4.355, 0.825, 22.106], [1.827, 7.825, 21.904], [0.58, 7.821, 23.491], [2.076, 4.49, 18.334], [7.139, 1.43, 17.44], [0.583, 0.82, 23.493], [8.495, 9.573, 22.39], [8.634, 3.924, 18.074], [0.462, 6.351, 19.5], [9.607, 0.822, 22.105], [2.013, 0.854, 16.682], [7.077, 7.821, 21.904], [3.911, 1.644, 17.563], [1.878, 9.572, 23.863], [0.717, 9.951, 16.445], [7.129, 6.076, 23.864], [3.271, 2.756, 20.245], [3.172, 9.563, 20.328], [4.188, 4.432, 19.21], [9.415, 0.776, 18.406], [1.843, 0.682, 18.752], [2.199, 7.871, 19.716], [1.095, 4.397, 19.982], [3.244, 6.076, 22.39], [5.83, 0.823, 23.492], [4.686, 9.573, 23.917], [7.125, 2.572, 23.862], [7.214, 3.852, 14.315], [5.896, 7.707, 19.942], [9.938, 6.071, 23.915], [1.827, 4.324, 21.907], [4.501, 7.239, 16.084], [8.494, 2.57, 22.391], [8.494, 6.071, 22.39], [4.684, 2.577, 23.918], [5.617, 10.475, 19.538], [0.318, 2.623, 20.084], [6.46, 5.634, 15.045], [9.605, 4.319, 22.106], [5.766, 5.739, 19.774], [3.244, 2.576, 22.39], [7.077, 0.823, 21.906], [8.14, 2.479, 20.323], [5.829, 4.325, 23.494], [7.425, 4.273, 19.64], [7.075, 4.325, 21.907], [4.332, 7.916, 18.724], [1.827, 0.826, 21.905], [9.606, 7.822, 22.103], [3.817, 0.94, 19.405], [8.623, 9.784, 20.299], [3.039, 5.984, 20.303], [7.397, 0.823, 19.399], [8.453, 6.043, 20.305], [4.356, 7.825, 22.103], [9.937, 9.571, 23.917], [0.205, 0.627, 19.914], [7.363, 8.068, 18.867], [9.293, 7.809, 19.537], [0.517, 9.005, 19.819], [4.56, 4.894, 17.336], [4.486, 5.034, 15.506], [10.073, 6.754, 13.332], [5.386, 3.309, 15.158], [3.825, 9.718, 16.773], [8.923, 3.431, 15.215], [4.23, 6.286, 13.742], [9.521, 2.217, 12.045], [9.7, 7.793, 17.587], [6.186, 7.804, 14.654], [2.238, 7.654, 17.595], [7.36, 8.99, 16.028], [0.74, 6.15, 17.15], [0.18, 5.735, 15.132], [9.048, 0.62, 15.524], [5.76, 3.182, 19.324], [3.249, 1.1, 14.923], [9.745, 8.34, 14.849], [9.272, 9.286, 16.245], [0.708, 3.688, 14.585], [5.345, 0.985, 15.938], [9.695, 0.585, 13.384]]}, "structure_after_r2SCAN": {"cell_angstrom": [10.5, 10.5, 29.0], "elements": "Si Si O O O O Si Si O Si Si Si O O Si O O O O O Si Si Si O Si Si O O Si Si O Si O O O O O Si Si O O O O O O O O O O O Si O Si O O O Si O O O Si O O O O O O O O Si Si O O O O O O O O Hf Hf O Hf Hf O O Hf O O Hf Hf O O O Hf O O O O O O O Hf O O Hf Hf Hf Hf O O Hf Hf O O O Hf Hf O O O O O O Hf O O Hf Hf O O O O Hf O O Hf O O O Hf O Hf O O Nb Dy O O O O O O Dy O O Dy O O O O O Nb Dy Dy Dy", "tags": "0101000101110111110101010110000011101111000110111011010110100001100110101222221122222221122112121212111111122221122122211121221212122111112211111111111111111111111111", "positions_angstrom": [[0.085, 1.847, 6.153], [1.131, 8.234, 9.2], [5.733, 1.923, 8.816], [1.406, 2.852, 10.987], [9.48, 2.924, 5.522], [9.494, 8.159, 6.093], [8.336, 3.964, 6.149], [1.621, 8.939, 12.077], [6.788, 7.422, 5.864], [2.924, 3.262, 11.236], [6.85, 2.044, 9.972], [2.694, 1.102, 13.314], [6.843, 3.628, 5.574], [1.834, 7.32, 12.671], [5.213, 7.412, 10.73], [2.926, 4.752, 11.949], [5.992, 8.441, 11.72], [7.026, 1.926, 13.721], [8.656, 5.58, 6.045], [7.999, 7.574, 12.98], [0.212, 9.227, 6.444], [10.397, 3.388, 11.334], [4.4, 2.756, 8.421], [7.51, 4.767, 12.534], [8.275, 7.118, 6.525], [8.825, 7.202, 9.579], [1.737, 9.032, 10.461], [4.267, 8.167, 5.082], [3.259, 9.254, 5.832], [3.869, 7.798, 8.2], [1.657, 8.867, 5.721], [5.261, 3.991, 5.835], [5.581, 10.325, 13.771], [8.449, 5.866, 10.38], [0.079, 9.157, 12.421], [4.216, 2.88, 5.21], [3.72, 7.162, 11.208], [6.532, 0.7, 12.8], [7.617, 8.647, 11.864], [3.716, 3.281, 9.81], [1.594, 2.156, 5.604], [10.28, 0.24, 5.957], [2.362, 7.375, 8.628], [5.007, 8.095, 9.303], [2.614, 10.05, 12.731], [8.092, 7.309, 8.145], [8.301, 1.632, 9.331], [3.492, 2.122, 12.283], [6.91, 3.623, 10.311], [3.715, 9.208, 7.403], [7.203, 5.028, 10.992], [8.31, 8.492, 10.427], [5.203, 6.975, 5.761], [5.929, 5.98, 10.702], [8.313, 3.641, 7.73], [7.828, 10.153, 12.469], [3.795, 8.295, 17.02], [0.012, 2.103, 7.755], [10.442, 7.21, 9.612], [4.516, 6.73, 7.201], [3.172, 1.799, 5.881], [5.078, 5.465, 5.136], [3.427, 1.845, 7.492], [0.042, 4.647, 12.379], [9.877, 3.683, 9.808], [3.462, 0.288, 5.325], [4.916, 3.97, 7.448], [1.184, 1.638, 13.556], [6.29, 1.209, 11.26], [9.313, 2.744, 8.623], [3.176, 6.287, 12.44], [0.502, 9.185, 8.063], [0.673, 2.467, 16.347], [4.398, 4.44, 21.926], [1.921, 2.685, 23.684], [4.73, 6.19, 23.738], [9.98, 2.682, 23.738], [1.922, 6.187, 23.685], [2.72, 4.66, 15.102], [9.109, 2.341, 16.783], [3.287, 9.687, 22.211], [7.17, 9.688, 23.682], [5.875, 7.936, 23.312], [0.624, 4.432, 23.314], [4.398, 0.938, 21.927], [1.87, 7.937, 21.725], [0.623, 7.933, 23.312], [2.1, 4.598, 18.164], [7.187, 1.539, 17.286], [0.626, 0.933, 23.314], [8.538, 9.686, 22.211], [8.693, 4.036, 17.909], [0.498, 6.458, 19.33], [9.65, 0.934, 21.926], [2.064, 0.962, 16.544], [7.12, 7.933, 21.725], [3.982, 1.779, 17.421], [1.921, 9.685, 23.684], [0.78, 10.072, 16.279], [7.172, 6.188, 23.685], [3.323, 2.86, 20.079], [3.227, 9.659, 20.153], [4.246, 4.561, 19.066], [9.466, 0.885, 18.274], [1.904, 0.797, 18.604], [2.241, 7.984, 19.541], [1.131, 4.51, 19.812], [3.287, 6.189, 22.211], [5.873, 0.936, 23.313], [4.729, 9.686, 23.738], [7.168, 2.685, 23.683], [7.191, 3.935, 14.263], [5.934, 7.852, 19.766], [9.981, 6.184, 23.736], [1.87, 4.436, 21.728], [4.497, 7.392, 15.891], [8.537, 2.683, 22.212], [8.538, 6.184, 22.211], [4.727, 2.689, 23.739], [5.676, 10.557, 19.373], [0.356, 2.738, 19.928], [6.45, 5.729, 14.928], [9.648, 4.432, 21.927], [5.812, 5.876, 19.639], [3.288, 2.688, 22.211], [7.12, 0.935, 21.727], [8.177, 2.596, 20.15], [5.872, 4.437, 23.314], [7.471, 4.392, 19.46], [7.118, 4.438, 21.728], [4.365, 8.007, 18.543], [1.87, 0.938, 21.726], [9.649, 7.935, 21.924], [3.881, 1.049, 19.234], [8.651, 9.877, 20.133], [3.071, 6.095, 20.129], [7.453, 0.927, 19.238], [8.511, 6.14, 20.132], [4.399, 7.938, 21.924], [9.98, 9.684, 23.738], [0.276, 0.744, 19.766], [7.416, 8.15, 18.696], [9.343, 7.908, 19.374], [0.56, 9.117, 19.652], [4.581, 5.109, 17.225], [4.482, 5.163, 15.39], [10.091, 6.784, 13.197], [5.35, 3.427, 15.105], [3.847, 9.857, 16.673], [8.926, 3.499, 15.08], [4.264, 6.319, 13.605], [9.499, 2.259, 12.027], [9.78, 7.876, 17.433], [6.183, 7.93, 14.507], [2.262, 7.766, 17.416], [7.468, 9.027, 15.853], [0.806, 6.222, 16.987], [0.148, 5.794, 14.997], [9.092, 0.698, 15.396], [5.81, 3.315, 19.134], [3.308, 1.201, 14.81], [9.874, 8.436, 14.706], [9.349, 9.347, 16.105], [0.723, 3.759, 14.466], [5.402, 1.135, 15.8], [9.766, 0.58, 13.303]]}, "notes_on_the_results": {"known_limit": "Where our DFT code holds a lanthanide's 4f shell in the core, it uses pslibrary's PAW files with an added f projector. That projector was set by agreement with VASP, so a repeat in VASP isn't wholly independent. "}, "run_times": ["melt and quench of 2 cells with the learned potential PET-MAD, 64 runs (166 atoms): 2,020 to 5,031 s each on 4 vCPUs (AMD EPYC, Intel Xeon).", "r²SCAN relaxation in our DFT code, 128 runs (166 atoms): 117 to 952 s each on 16 vCPUs (AMD EPYC, Intel Xeon).", "HSE06 single point in our DFT code, 4 runs (166 atoms): 514 to 1,185 s each on 16 vCPUs (AMD EPYC, Intel Xeon)."]}